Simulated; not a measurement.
{"formula": "MoOF4", "space_group": "P2_1/c", "property": "electronic permittivity and Born charges", "method": {"name": "HSE06 perturbation theory, with the ions held, on the structure from r²SCAN+rVV10", "program": "dft", "known_error": "In our tests of HSE06 on 19 crystals without moments, the electronic permittivity was typically 2% from the measured one, and at worst 35% too low."}, "notes": ["The indices and the reflectance, at normal incidence, hold well below the gap and above the vibrations, and the polarisability is by Clausius and Mossotti's relation. A single permittivity is a mean over directions, and the single index and the reflectance follow from the mean electronic permittivity. The principal indices are listed lowest first, and the birefringence is their spread.", "Tensors have x along a and y in the plane of a and b, and a Born tensor is that of the atom at its site's listed position, with a row for each direction of the field. An element's sites are numbered in the structure's order.", "The structure's stability wasn't tested in HSE06.", "The remaining notes are on the crystal's structure and ground state.", "In a wide-gap oxide of Ti, V, Nb, Ta, Mo or W, the gap in r²SCAN+rVV10 is typically 0 to 15% below the measured edge of absorption, by our tests."], "structure": {"cell": {"a": 5.364, "b": 16.391, "c": 7.669, "beta": 92.29}, "sites": [["Mo", "4e", 0.2334, 0.1087, 0.0928], ["Mo", "4e", 0.241, 0.6429, 0.0108], ["O", "4e", 0.0624, 0.6399, 0.8307], ["O", "4e", 0.3853, 0.0717, 0.9277], ["F", "4e", 0.0124, 0.1613, 0.3202], ["F", "4e", 0.0889, 0.582, 0.4723], ["F", "4e", 0.1926, 0.2158, 0.0279], ["F", "4e", 0.2305, 0.5375, 0.0917], ["F", "4e", 0.2496, 0.0241, 0.2503], ["F", "4e", 0.3007, 0.753, 0.0377], ["F", "4e", 0.4505, 0.1271, 0.5757], ["F", "4e", 0.5099, 0.1506, 0.2349]], "relaxed_in": "r²SCAN+rVV10", "starting_structure": "a measured one from the Crystallography Open Database"}, "values": {"electronic_permittivity": 2.38, "refractive_index": 1.54, "principal_refractive_indices": [1.529, 1.548, 1.555], "birefringence": 0.027, "reflectance_below_the_gap": 0.046, "electronic_polarisability_Å3_per_formula_unit": 6.35, "electronic_permittivity_tensor": [[2.42, 0, 0.01], [0, 2.34, 0], [0.01, 0, 2.4]], "born_charges_e": [{"site": "Mo1", "mean": 4.79, "tensor": [[5.1, 0.1, 0.24], [0.18, 4.64, -0.18], [0.36, -0.02, 4.62]]}, {"site": "Mo2", "mean": 4.72, "tensor": [[4.98, -0.06, -0.19], [-0.07, 4.68, -0.25], [-0.37, 0.05, 4.51]]}, {"site": "O1", "mean": -0.84, "tensor": [[-0.78, -0.01, -0.6], [0.02, -0.4, 0], [-0.58, -0.05, -1.34]]}, {"site": "O2", "mean": -0.83, "tensor": [[-0.8, 0.25, 0.51], [0.24, -0.59, -0.38], [0.48, -0.39, -1.12]]}, {"site": "F1", "mean": -1.22, "tensor": [[-1.51, 0.04, 1.09], [0.04, -0.58, -0.13], [1.09, -0.08, -1.58]]}, {"site": "F2", "mean": -0.92, "tensor": [[-1.69, 0.33, -0.34], [0.26, -0.57, 0.05], [-0.34, 0.06, -0.5]]}, {"site": "F3", "mean": -0.93, "tensor": [[-0.55, 0.24, -0.12], [0.15, -1.73, 0.37], [-0.13, 0.41, -0.5]]}, {"site": "F4", "mean": -0.87, "tensor": [[-0.48, 0, 0.07], [-0.02, -1.51, 0.4], [0.08, 0.37, -0.61]]}, {"site": "F5", "mean": -0.89, "tensor": [[-0.5, -0.05, -0.05], [-0.03, -1.14, 0.64], [-0.02, 0.63, -1.02]]}, {"site": "F6", "mean": -0.91, "tensor": [[-0.55, -0.26, 0.01], [-0.22, -1.71, -0.13], [0.04, -0.12, -0.45]]}, {"site": "F7", "mean": -0.89, "tensor": [[-1.66, -0.17, 0.44], [-0.12, -0.49, 0.03], [0.4, 0.06, -0.52]]}, {"site": "F8", "mean": -1.21, "tensor": [[-1.55, -0.36, -1.06], [-0.4, -0.61, -0.26], [-1.02, -0.26, -1.47]]}]}, "ground_state": {"method": "r²SCAN+rVV10", "program": "dft", "energy_above_hull_meV_per_atom": 0, "magnetic_order": "none"}, "notes_on_the_results": {"notes": ["The remaining notes are on the crystal's structure and ground state.", "Its volume ends 8% smaller than in the measured structure from which it began. The calculation leaves out thermal and zero-point expansion."]}, "run_times": {"this_property": ["HSE06 single point (48 atoms, 6 k-points): 50 s on 16 vCPUs (Intel Xeon).", "HSE06 DFPT permittivity and Born charges with their ground state (48 atoms, 6 k-points, further k-points of its own for the field's response): 4.0 min on 32 vCPUs (Intel Xeon).", "Together these used 2.3 vCPU-hours."]}}